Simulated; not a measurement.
{"formula": "C13H16O3", "space_group": "P2_1", "property": "Bader charges", "method": {"name": "r²SCAN+rVV10, with Bader's analysis of the density", "program": "our DFT code", "known_error": "In our tests on over 100 crystals, our DFT code's and VASP's mean charges of an element differed by 0.01 e in the median, and by about 0.3 e at most, in perchlorates, where our DFT code's match a calculation with all the electrons."}, "notes": ["Sites are numbered by element in the order of the structure's list, and are given only where an element's atoms differ by 0.05 e or more.", "A Bader charge is not an oxidation state: in a salt it's usually smaller, and in an alloy it also counts how the atoms share the space.", "Our own script averages the atoms' charges, and gives any maximum of the density on a bond between two like atoms of a non-metal or metalloid to those atoms.", "The remaining notes are on the crystal's structure and ground state.", "In a crystal of molecules, the gap in r²SCAN+rVV10 was typically 35 to 45% narrower than by G₀W₀ in our tests."], "structure": {"cell": {"a": 7.726, "b": 6.793, "c": 10.3, "beta": 89.42}, "sites": [["C", "2a", 0.0481, -0.0136, 0.0596], ["C", "2a", 0.0946, 0.0764, 0.1751], ["C", "2a", 0.168, 0.9706, 0.9582], ["C", "2a", 0.201, 0.4271, 0.3491], ["C", "2a", 0.2256, 0.3385, 0.5857], ["C", "2a", 0.2313, 0.5873, 0.2482], ["C", "2a", 0.2478, 0.5, 0.4839], ["C", "2a", 0.2619, 0.1493, 0.1913], ["C", "2a", 0.272, 0.1337, 0.5419], ["C", "2a", 0.3103, 0.2472, 0.3166], ["C", "2a", 0.3158, 0.3917, 0.7118], ["C", "2a", 0.3347, 0.0426, 0.9741], ["C", "2a", 0.3819, 0.1306, 0.0904], ["H", "2a", 0.0023, 0.0888, 0.2549], ["H", "2a", 0.0814, 0.4277, 0.9517], ["H", "2a", 0.0642, 0.3843, 0.351], ["H", "2a", 0.0853, 0.3266, 0.603], ["H", "2a", 0.1317, 0.9034, 0.867], ["H", "2a", 0.1579, 0.7185, 0.274], ["H", "2a", 0.1927, 0.541, 0.1513], ["H", "2a", 0.2071, 0.7718, 0.5472], ["H", "2a", 0.2798, 0.2923, 0.7903], ["H", "2a", 0.2798, 0.5414, 0.7397], ["H", "2a", 0.3682, 0.6284, 0.2444], ["H", "2a", 0.3835, 0.549, 0.4818], ["H", "2a", 0.4283, 0.031, 0.8955], ["H", "2a", 0.4473, 0.2893, 0.3135], ["H", "2a", 0.4562, 0.3878, 0.699], ["H", "2a", 0.5127, 0.1851, 0.1023], ["O", "2a", 0.1381, 0.659, 0.5199], ["O", "2a", 0.282, -0.0036, 0.6185], ["O", "2a", 0.2964, 0.093, 0.4167]], "relaxed_in": "r²SCAN+rVV10", "starting_structure": "a measured one from the Crystallography Open Database"}, "values": {"mean_charges_e": {"C": 0.18, "H": 0.08, "O": -1.19}, "charges_of_unlike_sites_e": {"C1": -0.03, "C2": -0.05, "C3": -0.04, "C4": 0.05, "C5": 0.02, "C6": -0.02, "C7": 0.55, "C8": -0.01, "C9": 1.61, "C10": 0.4, "C11": -0.02, "C12": -0.04, "C13": -0.04, "H1": 0.07, "H2": 0.05, "H3": 0.04, "H4": 0.09, "H5": 0.06, "H6": 0.04, "H7": 0.02, "H8": 0.62, "H9": 0.04, "H10": 0.01, "H11": 0.0, "H12": 0.01, "H13": 0.05, "H14": 0.05, "H15": 0.02, "H16": 0.05, "O1": -1.19, "O2": -1.25, "O3": -1.14}, "mean_basin_volumes_Å3": {"C": 9.2, "H": 6.2, "O": 15.9}}, "ground_state": {"method": "r²SCAN+rVV10", "program": "our DFT code", "energy_above_hull_meV_per_atom": 145, "magnetic_order": "none"}, "notes_on_the_results": {"notes": ["The remaining notes are on the crystal's structure and ground state.", "Its volume ends 7% smaller than in the measured structure from which it began. The calculation leaves out thermal and zero-point expansion."]}, "run_times": {"this_property": ["Our DFT code, r²SCAN+rVV10 single point with Bader charges (64 atoms, 72 k-points): 36 s on 16 vCPUs (Intel Xeon)."]}}